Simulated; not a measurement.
{"reaction": "SnH3F → SnH2F + H", "what": "Loss of H from fluorotrihydridotin as a radical, in the gas", "about": "Each species is calculated as one uncharged molecule in vacuum, in its lowest form found, whatever its form in a real solid, liquid or vapour. Molecules are chosen to fill series, and some have never been made.", "series": ["Loss of H from MH3F as a radical, in the gas", "Loss of X from SnFX3 as a radical, in the gas", "Loss of H from SnH3Z as a radical, in the gas", "Loss of H from SnHₙF₄₋ₙ as a radical, in the gas"], "method": {"program": "The DFT code, in Gaussian basis sets, with all electrons and scalar relativity (X2C).", "structures": "Shapes, conformers and spins were searched with the learned potential OrbMol-v2. The lowest few of each spin were then relaxed in PBE0-D3(BJ), which also gave the harmonic vibrations. That used x2c-TZVPPall on C and H, and the energies' basis on other atoms.", "energies": "Single points on those structures, each with a search for lower electronic states, in x2c-TZVPPall (quadruple zeta from K on) with added diffuse functions, and with no counterpoise correction. Open shells are unrestricted, and so is a singlet where that lowers it. Each species has the spin that is lowest in ωB97M-V, which is the main method. ωB97M(2) is a double hybrid.", "CCSD(T)": "On restricted Hartree–Fock orbitals, in x2c-TZVPPall, plus MP2's change on going to x2c-QZVPPall with added diffuse functions. Hf to Hg instead have cc-pwCVTZ-PP and cc-pwCVQZ-PP, with core potentials. The valence is correlated, with any shells just under it, and the rest is frozen. It isn't extrapolated to a complete basis.", "thermal_terms": "An ideal gas at 1 bar, of rigid rotors with PBE0-D3(BJ)'s unscaled harmonic vibrations. The entropy of modes under about 100 cm⁻¹ is damped by Grimme's formula. Only one conformer counts, so entropies and free energies of floppy molecules are rough. All the methods share these terms, and the spin–orbit shift.", "charges_and_bond_orders": "Intrinsic charges and spin populations come from the DFT code's own form of intrinsic atomic orbitals, and bond orders are Wiberg–Mayer indices in similar orbitals.", "spin_orbit_coupling": "Its shift is that of self-consistent two-component PBE0, in a triple-zeta basis with spin–orbit core potentials on heavy atoms. A light degenerate radical has its first-order lowering instead, and a free F, Cl or Br atom has its hydride's shift plus that lowering (an atom's from the DFT code's built-in PBE atom)."}, "check_against_measurements": "On 36 measured main-group bond enthalpies (nearly all to H, halogens or alkyls, and none of them to Ga or In), ωB97M-V is off by a mean of 10 kJ/mol (3.1%), and passes the marks that were set beforehand. Its changes between like molecules are 18% off, and 40 of the 40 clear ones have the right sign. The other methods' mean errors are PBE0-D3(BJ) 4.7% on 39, r²SCAN-D4 5.4% on 39, ωB97M(2) 3.3%, CCSD(T) 3.3% on 38. Cases that the two ωB97M functionals were probably fitted to don't count for those.", "check_of_the_search": "Of 139 random reactions that were searched again, with 2.5 times the effort and other random starts, 0 of 263 species and 2 of 32 saddles came out over 4 kJ/mol lower. The largest fall in a barrier was 41 kJ/mol (13%). The reaction enthalpies moved by a mean of 0.1 kJ/mol (0.04%). That leaves out 1 whose repeat hadn't ended.", "products_less_reactants": {"enthalpy_at_298_K_kJ_per_mol": {"ωB97M-V": 313.5, "PBE0-D3(BJ)": 302.2, "r²SCAN-D4": 301.7, "ωB97M(2)": 316.4, "CCSD(T)": 318.2}, "agreement": "The 5 values agree on its sign. They span 17 kJ/mol, or 5% of ωB97M-V's.", "its_parts_kJ_per_mol": {"ωB97M-V electronic energy": 329.7, "spin–orbit shift": -0.2, "PBE0-D3(BJ) zero-point energy": -21.6, "heating to 298 K": 5.6}, "PBE0-D3(BJ)_entropy_at_298_K_J_per_mol_K": 125, "ωB97M-V_Gibbs_energy_at_1_bar_kJ_per_mol": {"298 K": 276, "500 K": 250, "700 K": 224}, "D3(BJ)_dispersion's_part_of_PBE0's_value_kJ_per_mol": 1.1}, "the_broken_bond_in_PBE0-D3(BJ)": {"ligand": "H", "distances_Å": {"Sn–H": 1.703}, "bond_order": 0.93, "relaxed_force_constant_N_per_m": 226, "ligand's_intrinsic_charge_e": -0.15, "ligand's_Bader_charge_e": -0.33, "electronic_energy_to_part_the_unrelaxed_fragments_kJ_per_mol": 318, "their_relaxation_afterwards_kJ_per_mol": {"the rest": -1, "the ligand": 0}}, "ceilings_on_the_rate": {"method": "A rough ceiling, as no path was searched: the equilibrium constant, times the rate at which the two products would rejoin if every collision of hard spheres 5 Å across did so, and at most kT/h. A barrier to rejoining, a change of spin or the need to line up makes the real rate lower, perhaps by powers of ten. It's the forward rate alone, in the high-pressure limit, so a small molecule at a reactor's pressure can be far slower, and a surface far faster. The rates aren't checked against measurements, and an error of 10 kJ/mol changes one 8-fold at 300 °C. The methods share their entropies, whose error can be tenfold too, and isn't in the spread.", "200 °C": {"log10_of_the_rate_per_s": {"ωB97M-V": -17.4, "PBE0-D3(BJ)": -16.2, "r²SCAN-D4": -16.1, "ωB97M(2)": -17.8, "CCSD(T)": -18.0}, "spread_across_methods_in_powers_of_ten": 1.8, "in_ωB97M-V": {"set_by": "the products' parting", "ΔH_kJ_per_mol": 315, "log10_of_the_prefactor_of_exp(−ΔH/RT)_per_s": 17.4}}, "300 °C": {"log10_of_the_rate_per_s": {"ωB97M-V": -11.4, "PBE0-D3(BJ)": -10.4, "r²SCAN-D4": -10.3, "ωB97M(2)": -11.7, "CCSD(T)": -11.8}, "spread_across_methods_in_powers_of_ten": 1.5, "in_ωB97M-V": {"set_by": "the products' parting", "ΔH_kJ_per_mol": 316, "log10_of_the_prefactor_of_exp(−ΔH/RT)_per_s": 17.4}}, "400 °C": {"log10_of_the_rate_per_s": {"ωB97M-V": -7.2, "PBE0-D3(BJ)": -6.3, "r²SCAN-D4": -6.2, "ωB97M(2)": -7.4, "CCSD(T)": -7.5}, "spread_across_methods_in_powers_of_ten": 1.3, "in_ωB97M-V": {"set_by": "the products' parting", "ΔH_kJ_per_mol": 317, "log10_of_the_prefactor_of_exp(−ΔH/RT)_per_s": 17.4}}}, "species": [{"species": "SnH3F", "name": "fluorotrihydridotin", "formula": "H3FSn", "spin": "singlet", "starts_relaxed": {"by the learned potential": 16, "by DFT, until clearly higher": 3}, "in_PBE0-D3(BJ)": {"bonds_to_the_centre": [{"ligand": "H", "count": 3, "distances_Å": {"Sn–H": 1.703}, "bond_order": 0.93, "relaxed_force_constant_N_per_m": 226, "ligand's_intrinsic_charge_e": -0.15}, {"ligand": "F", "count": 1, "distances_Å": {"Sn–F": 1.928}, "bond_order": 0.59, "relaxed_force_constant_N_per_m": 359, "ligand's_intrinsic_charge_e": -0.62}], "angles_degrees": {"F–Sn–H": [105], "H–Sn–H": [114]}, "centre's_charge_e": {"intrinsic": 1.06, "Bader": 1.73}, "dipole_moment_D": 2.75, "highest_filled_level_eV": -9.4, "orbital_gap_eV": 8.45, "zero_point_energy_kJ_per_mol": 57.5, "entropy_at_298_K_J_per_mol_K": 265, "strongest_harmonic_infrared_bands_[cm⁻¹,km/mol]": [[607, 122], [696, 165], [706, 78], [1971, 180], [1972, 156]], "atoms_Å": "Sn 0.000 0.000 0.000; H 1.687 0.215 -0.078; H -0.679 -0.643 -1.423; H -0.839 1.347 0.617; F -0.253 -1.378 1.325"}}, {"species": "SnH2F", "name": "fluorodihydridotin", "formula": "H2FSn", "spin": "doublet", "⟨S²⟩_in_ωB97M-V": 0.752, "starts_relaxed": {"by the learned potential": 16, "by DFT, until clearly higher": 3}, "in_PBE0-D3(BJ)": {"bonds_to_the_centre": [{"ligand": "H", "count": 2, "distances_Å": {"Sn–H": 1.728}, "bond_order": 0.93, "relaxed_force_constant_N_per_m": 198, "ligand's_intrinsic_charge_e": -0.14}, {"ligand": "F", "count": 1, "distances_Å": {"Sn–F": 1.934}, "bond_order": 0.64, "relaxed_force_constant_N_per_m": 346, "ligand's_intrinsic_charge_e": -0.61}], "angles_degrees": {"F–Sn–H": [103], "H–Sn–H": [114]}, "centre's_charge_e": {"intrinsic": 0.88, "Bader": 1.37}, "centre's_intrinsic_spin_population": 0.79, "dipole_moment_D": 2.7, "highest_filled_level_eV": -6.73, "orbital_gap_eV": 3.12, "zero_point_energy_kJ_per_mol": 35.9, "entropy_at_298_K_J_per_mol_K": 275, "strongest_harmonic_infrared_bands_[cm⁻¹,km/mol]": [[566, 77], [601, 63], [675, 77], [1810, 75], [1866, 227]], "atoms_Å": "Sn 0.000 0.000 0.000; H 1.272 -0.994 -0.616; H 0.475 1.639 0.271; F -0.270 -0.684 1.789"}}, {"species": "H", "name": "hydrogen atom", "formula": "H", "smiles": "[H]", "spin": "doublet", "⟨S²⟩_in_ωB97M-V": 0.75}], "run_times": ["search over shapes, conformers and spins, with the learned potential OrbMol-v2, 2 runs (4 to 5 atoms): 15 to 34 s each on 4 vCPUs (AMD EPYC).", "PBE0-D3(BJ) relaxations and vibrations, in the DFT code, 3 runs (1 to 5 atoms): 4 to 108 s each on 4 vCPUs (AMD EPYC, Intel Xeon).", "single points in four functionals, with PBE0's charges and bond orders, in the DFT code, 3 runs (1 to 5 atoms): 7 to 29 s each on 4 vCPUs (AMD EPYC, Intel Xeon).", "PBE0 single points without and with spin–orbit coupling, in the DFT code, 3 runs (1 to 5 atoms): 3 to 19 s each on 4 vCPUs (AMD EPYC).", "CCSD(T) in a triple-zeta basis, and MP2 in a quadruple-zeta one, in the DFT code (5 atoms): 11 s on 8 vCPUs (AMD EPYC).", "CCSD(T) in a triple-zeta basis, and MP2 in a quadruple-zeta one, in the DFT code, 2 runs (1 to 4 atoms): 2 to 19 s each on 4 vCPUs (AMD EPYC).", "PBE0-D3(BJ) single points of the two unrelaxed fragments, in the DFT code (4 atoms): 6 s on 4 vCPUs (AMD EPYC)."]}